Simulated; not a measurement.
{"formula": "V3Pt", "space_group": "Pm-3n", "property": "a calculation that gave no result", "of": {"calculation": "magnetocrystalline anisotropy", "settings": {"functional": "r2SCAN", "self-consistent": false}}, "method": {"name": "magnetocrystalline anisotropy, for the crystal as relaxed in r²SCAN", "program": "dft"}, "notes": ["The remaining notes are on the crystal's structure and ground state.", "r²SCAN can give a metal moments that are too large, or that the real one lacks, and can choose the wrong order."], "structure": {"cell": {"a": 4.794}, "sites": [["V", "6c", 0.25, 0, 0.5], ["Pt", "2a", 0, 0, 0]], "relaxed_in": "r²SCAN", "starting_structure": "a measured one from the Crystallography Open Database"}, "ground_state": {"method": "r²SCAN", "program": "dft", "energy_above_hull_meV_per_atom": 0, "magnetic_order": "antiferromagnetic"}, "notes_on_the_results": {"notes": ["The anisotropy is not settled, since the spins' response to spin–orbit coupling comes out unstable. An unstable response may be the method's fault, or the calculated collinear order may be no minimum."]}, "run_times": {"this_calculation": ["r²SCAN single point with force-theorem magnetic anisotropy, stopped by an error, 3 runs (8 atoms, 384 k-points, spin-polarised): 58 s to 2.7 min each on 16 vCPUs, summing to 4.7 min."]}}